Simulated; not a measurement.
{"material": "ZrO2 with La on 12.5% of the cation sites and Nb on 12.5% of the cation sites, stress-free", "series": ["Fluorite oxides with 4 La on cation sites and 4 Nb on cation sites, in a cell of 32 formula units, stress-free: the host changes", "ZrO2 with 4 X on cation sites and 4 Nb on cation sites, in a cell of 32 formula units, stress-free: the element X changes", "ZrO2 with n La on cation sites and n Nb on cation sites, in a cell of 32 formula units, stress-free: the number n changes"], "method": "Plane-wave PAW DFT in our DFT code, with static nuclei, in a neutral periodic cell of 32 formula units, Zr24La4Nb4O64. Structures were searched with the learned potential PET-MAD, which also proposed the steps, and relaxed on r²SCAN+rVV10's forces at the k-point (¼, ¼, ¼). Values in r²SCAN, PBEsol and LDA are each relaxed again in that functional, on its own lattice, and HSE06's are single points on the r²SCAN+rVV10 structures. Energies, gaps and charges are taken on four k-points that include Γ, after a search for lower electronic states, which also tries spin in the main method, and in the others if the gap is narrow. A gap is between the last filled and the first empty level there, a defect's included. The smooth cutoff is centred at 570 eV, or 510 eV in HSE06. The cell's edges are free and its angles held, but for the monoclinic phase's own. The polar phase's long axis is a, its polar and spacer layers alternate along b, and its polar axis is c. Space groups are those of the pure oxides. Each phase was tested for a plateau by relaxing its atoms further, towards 0.001 eV/Å, and then its cell if they moved, and any fall of over 0.5 meV per formula unit was kept. The cations are in one fixed quasi-random arrangement. Coordinations are Hoppe's effective ones, with their weighted bond lengths. The search for the tetragonal phase leans against forms in which Hf and Zr lose their eighth bond, and of two searches for a sevenfold phase, one that keeps it whole is preferred to one that half collapses. Two cells' levels are lined up by the mean electrostatic potential at their O atoms. There is no vibrational, surface or interface energy.", "known_errors": ["The checks against measurements give mean differences, for r²SCAN+rVV10 unless another method is named. Our marks were set beforehand. A value's is in brackets, and changes between compositions or stresses have to be within 50% of their size, with 80% going the right way.", "The polar phase's lattice constants, against measured ones of HfO2 with Ce, Y or Zr and of ZrO2: 0.6% off on 16 values (mark 1%). This met our marks.", "The HSE06 gap, against a film of Hf0.5Zr0.5O2: 6% too high on 1 value (mark 10%). This met our marks.", "The tetragonal phase's energy over the monoclinic's at 0 K, against the heats of that change in hot HfO2 and ZrO2: 28% too high on 2 values (mark 30%); the change is 98% off. This missed our marks.", "Whether the dopants with which one lab found a high remanent polarisation (Y, La, Sr, Ba, Nd, Sm and Er) favour polar over monoclinic HfO2, at 6.25%, more than those with a low one (Al, Ga, In, Mg, Co and Ni): 42 of 42 pairs go the right way. This met our marks. The order within either group wasn't tested.", "Which way HfO2's phases move with more Y, Sr, Ba, Mg or Ce, against experiment: 5 of 6 go the right way. This met our marks. The wrong one is Mg's.", "Other dopants weren't checked, nor the effects of vacancies or strain.", "VASP's r²SCAN+rVV10 differs by 6% on 23 energies (of 36 meV per formula unit on average).", "In undoped crystals, on 33 energies (of 47 meV per formula unit on average), the differences from the RPA are 6% for r²SCAN+rVV10, 33% for r²SCAN, 13% for PBEsol, 35% for LDA and 50% for HSE06.", "A doped cell's stress-free phases are searched twice, the second time harder. So a lower form may remain.", "Another quasi-random arrangement of the dopants changed 84 energies between phases by 24% on average, and 28 meV per formula unit at most."], "doubts": ["Some of these results are doubtful; see the notes after them."], "energy_over_the_polar_phase_meV_per_formula_unit": {"monoclinic (P2₁/c)": {"r²SCAN+rVV10": 17.7, "PBEsol": -2.1, "LDA": 8.7, "HSE06": 9.9, "methods_agree_on_the_sign": "no among these, but the polar phase isn't kept in r²SCAN"}, "antipolar orthorhombic (Pbca)": {"r²SCAN+rVV10": 4.3, "PBEsol": 4.6, "LDA": -0.9, "HSE06": 25.2, "methods_agree_on_the_sign": "too close to tell among these, but the polar phase isn't kept in r²SCAN"}, "tetragonal (P4₂/nmc)": {"r²SCAN+rVV10": -45.2, "PBEsol": -41.7, "LDA": -51.1, "HSE06": -33.6, "methods_agree_on_the_sign": "yes among these, but the polar phase isn't kept in r²SCAN"}}, "lowest_of_these": {"r²SCAN+rVV10": "tetragonal", "PBEsol": "tetragonal", "LDA": "tetragonal", "HSE06": "tetragonal"}, "r²SCAN+rVV10_over_the_polar_phase_in_two_other_quasi_random_arrangements_searched_once_meV_per_formula_unit": [{"monoclinic": -13.7, "antipolar": -7.7, "tetragonal": -21.6}, "no polar phase was found"], "changes": {"from": "ZrO2, stress-free", "the monoclinic (P2₁/c) phase's energy over the polar phase's, in meV per formula unit": {"r²SCAN+rVV10": 51.9, "PBEsol": 50.6, "LDA": 48.2, "HSE06": 72.6, "methods_agree_on_the_sign": "yes among these, but the polar phase isn't kept in r²SCAN"}, "the antipolar orthorhombic (Pbca) phase's energy over the polar phase's, in meV per formula unit": {"r²SCAN+rVV10": 18.1, "PBEsol": 15.8, "LDA": 12.3, "HSE06": 32.6, "methods_agree_on_the_sign": "yes among these, but the polar phase isn't kept in r²SCAN"}, "the tetragonal (P4₂/nmc) phase's energy over the polar phase's, in meV per formula unit": {"r²SCAN+rVV10": -72.0, "PBEsol": -67.7, "LDA": -61.2, "HSE06": -65.3, "methods_agree_on_the_sign": "yes among these, but the polar phase isn't kept in r²SCAN"}, "the polar phase's gap, in eV": {"r²SCAN+rVV10": -0.75, "PBEsol": -0.64, "LDA": -0.91, "HSE06": -0.78, "methods_agree_on_the_sign": "yes among these, but the polar phase isn't kept in r²SCAN"}, "the polar phase's last filled and first empty levels, in eV": {"HSE06": [0.04, -0.73]}}, "phases": {"polar orthorhombic (Pca2₁)": {"search": "PET-MAD relaxed 51 starts, of which 50 kept this phase, and r²SCAN+rVV10 refined 5.", "r²SCAN+rVV10": {"a_b_c_A": [5.363, 5.127, 5.174], "volume_per_cation_site_A3": 35.57, "by_element": {"La": {"coordination": 7.2, "bond_A": 2.4, "bader_charge_e": 2.16}, "Zr": {"coordination": 6.3, "bond_A": 2.14, "bader_charge_e": 2.69}, "Nb": {"coordination": 5.3, "bond_A": 1.971, "bader_charge_e": 2.85}, "O": {"coordination": 2.9, "bond_A": 2.123, "bader_charge_e": -1.32}}, "mean_anion_shifts_from_fluorite_A": {"tetragonal_along_a": 0.358, "polar_along_c": 0.159, "antipolar_along_c": 0.178}, "rms_shift_from_the_pure_phase_A": 0.33}, "PBEsol": {"a_b_c_A": [5.344, 5.114, 5.16]}, "LDA": {"a_b_c_A": [5.25, 5.075, 5.108]}, "gap_eV": {"r²SCAN+rVV10": 3.65, "PBEsol": 3.23, "LDA": 2.99, "HSE06": 4.74}}, "monoclinic (P2₁/c)": {"search": "PET-MAD relaxed 67 starts, of which 67 kept this phase, and r²SCAN+rVV10 refined 3.", "r²SCAN+rVV10": {"a_b_c_A": [5.287, 5.169, 5.301], "angles_deg": [90.0, 90.0, 98.3], "volume_per_cation_site_A3": 35.84, "by_element": {"La": {"coordination": 6.6, "bond_A": 2.358, "bader_charge_e": 2.13}, "Zr": {"coordination": 6.7, "bond_A": 2.149, "bader_charge_e": 2.68}, "Nb": {"coordination": 6.3, "bond_A": 2.042, "bader_charge_e": 2.86}, "O": {"coordination": 3.2, "bond_A": 2.143, "bader_charge_e": -1.32}}}, "r²SCAN": {"a_b_c_A": [5.443, 5.214, 5.236], "angles_deg": [90.0, 90.0, 98.4]}, "PBEsol": {"a_b_c_A": [5.326, 5.176, 5.276], "angles_deg": [90.0, 90.0, 99.1]}, "LDA": {"a_b_c_A": [5.238, 5.127, 5.248], "angles_deg": [90.0, 90.0, 98.7]}, "gap_eV": {"r²SCAN+rVV10": 3.13, "r²SCAN": 3.38, "PBEsol": 2.76, "LDA": 2.7, "HSE06": 4.22}, "last_filled_and_first_empty_levels'_shifts_from_the_polar_phase_eV": {"HSE06": [0.17, -0.35]}}, "antipolar orthorhombic (Pbca)": {"search": "PET-MAD relaxed 51 starts, of which 51 kept this phase, and r²SCAN+rVV10 refined 2.", "r²SCAN+rVV10": {"a_b_c_A": [5.296, 5.096, 5.145], "volume_per_cation_site_A3": 34.71, "by_element": {"La": {"coordination": 6.8, "bond_A": 2.375, "bader_charge_e": 2.14}, "Zr": {"coordination": 6.7, "bond_A": 2.156, "bader_charge_e": 2.69}, "Nb": {"coordination": 6.4, "bond_A": 2.043, "bader_charge_e": 2.86}, "O": {"coordination": 3.2, "bond_A": 2.145, "bader_charge_e": -1.32}}}, "r²SCAN": {"a_b_c_A": [5.308, 5.109, 5.163]}, "PBEsol": {"a_b_c_A": [5.282, 5.085, 5.133]}, "LDA": {"a_b_c_A": [5.241, 5.05, 5.088]}, "gap_eV": {"r²SCAN+rVV10": 3.13, "r²SCAN": 3.16, "PBEsol": 2.74, "LDA": 2.7, "HSE06": 4.2}, "last_filled_and_first_empty_levels'_shifts_from_the_polar_phase_eV": {"HSE06": [0.16, -0.38]}}, "tetragonal (P4₂/nmc)": {"search": "PET-MAD relaxed 59 starts, of which 59 kept this phase, and r²SCAN+rVV10 refined 6.", "r²SCAN+rVV10": {"a_b_c_A": [5.173, 5.243, 5.161], "volume_per_cation_site_A3": 34.99, "by_element": {"La": {"coordination": 7.9, "bond_A": 2.428, "bader_charge_e": 2.16}, "Zr": {"coordination": 6.6, "bond_A": 2.157, "bader_charge_e": 2.69}, "Nb": {"coordination": 4.4, "bond_A": 1.918, "bader_charge_e": 2.83}, "O": {"coordination": 2.9, "bond_A": 2.131, "bader_charge_e": -1.32}}, "rms_shift_from_the_pure_phase_A": 0.23, "share_of_Hf_and_Zr_with_eight_bonds_of_those_that_vacancies_allow": 0.75}, "r²SCAN": {"a_b_c_A": [5.183, 5.268, 5.173]}, "PBEsol": {"a_b_c_A": [5.159, 5.218, 5.147]}, "LDA": {"a_b_c_A": [5.12, 5.16, 5.107]}, "gap_eV": {"r²SCAN+rVV10": 3.67, "r²SCAN": 3.7, "PBEsol": 3.25, "LDA": 3.22, "HSE06": 4.77}, "last_filled_and_first_empty_levels'_shifts_from_the_polar_phase_eV": {"HSE06": [-0.04, -0.01]}}, "non-polar orthorhombic (Pbcn)": {"search": "PET-MAD relaxed 27 starts, of which 0 kept this phase, and r²SCAN+rVV10 refined 2.", "not_found": "In r²SCAN+rVV10 it relaxed to a structure nearer to the tetragonal phase. It ended 0.23 Å rms from the pure tetragonal phase, with 0 atoms over 0.7 Å from its sites, and 11% of the way to the polar phase. That end lies at -45.2 meV per formula unit from the polar phase."}}, "r²SCAN+rVV10_structure_of_the_polar_phase": {"cell_A": [[10.726, 0.0, 0.0], [0.0, 10.254, 0.0], [0.0, 0.0, 10.348]], "fractional_positions": {"La": "0.9986 0.0059 0.0016; 0.4950 0.2420 0.2576; 0.5023 0.5027 0.5154; 0.7516 0.7537 0.9869", "Zr": "0.0078 0.9946 0.4966; 0.9952 0.2518 0.2571; 0.9888 0.2472 0.7521; 0.0154 0.5023 0.0002; 0.0272 0.4965 0.4971; 0.9968 0.7417 0.2386; 0.9900 0.7363 0.7328; 0.2376 0.0101 0.2466; 0.2338 0.0103 0.7486; 0.2610 0.2409 0.9961; 0.2625 0.2325 0.5027; 0.2391 0.5102 0.7643; 0.2623 0.7635 0.0186; 0.2567 0.7505 0.5005; 0.5195 0.0229 0.9981; 0.5103 0.9964 0.5040; 0.4799 0.2398 0.7527; 0.5041 0.5134 0.9968; 0.5032 0.7523 0.2539; 0.7445 0.0011 0.2501; 0.7589 0.9970 0.7414; 0.7568 0.2590 0.0036; 0.7653 0.2278 0.4997; 0.7696 0.7316 0.4770", "Nb": "0.2392 0.5106 0.2489; 0.4704 0.7628 0.7634; 0.7212 0.4985 0.2484; 0.7355 0.4943 0.7486", "O": "0.1410 0.1517 0.1336; 0.1091 0.1326 0.3760; 0.1378 0.1319 0.6247; 0.1205 0.1539 0.8686; 0.0733 0.4145 0.1791; 0.1837 0.3941 0.4054; 0.0750 0.4001 0.6672; 0.1745 0.4043 0.9251; 0.1598 0.6269 0.1245; 0.1064 0.6321 0.3684; 0.1558 0.6274 0.6210; 0.0957 0.6342 0.8673; 0.1116 0.8764 0.1525; 0.1712 0.8952 0.4077; 0.0834 0.8887 0.6477; 0.1774 0.8936 0.9005; 0.3772 0.1067 0.1166; 0.3576 0.0840 0.3843; 0.3900 0.1042 0.6280; 0.3614 0.1125 0.8723; 0.3146 0.3693 0.1660; 0.4231 0.3135 0.4493; 0.3205 0.3505 0.6748; 0.4168 0.3586 0.9177; 0.4022 0.6128 0.1406; 0.3399 0.6058 0.3771; 0.3928 0.6281 0.6607; 0.3441 0.6224 0.8972; 0.3452 0.8548 0.1744; 0.4286 0.8318 0.4271; 0.3251 0.8559 0.6664; 0.4208 0.8575 0.9152; 0.6504 0.1252 0.1249; 0.6243 0.1157 0.3936; 0.6424 0.1261 0.6364; 0.5980 0.1798 0.8989; 0.5915 0.3978 0.1389; 0.6771 0.3770 0.3869; 0.5829 0.3911 0.6943; 0.6846 0.4319 0.9193; 0.6415 0.6288 0.1348; 0.6157 0.6286 0.3707; 0.6802 0.6150 0.6200; 0.5833 0.6441 0.8561; 0.5907 0.8892 0.1411; 0.6639 0.8749 0.3845; 0.5713 0.8684 0.6553; 0.6517 0.9292 0.8851; 0.8829 0.1515 0.1348; 0.8631 0.1032 0.3794; 0.8970 0.1207 0.6231; 0.8437 0.1322 0.8670; 0.8336 0.3902 0.1588; 0.9271 0.3421 0.4249; 0.8235 0.3601 0.6628; 0.9250 0.3514 0.9161; 0.9181 0.6416 0.0926; 0.8520 0.6044 0.3361; 0.9176 0.6316 0.5818; 0.8557 0.6049 0.8317; 0.8563 0.8820 0.1489; 0.9244 0.8458 0.3904; 0.8295 0.8701 0.6116; 0.8984 0.8692 0.8486"}}, "notes_on_the_results": {"doubts": ["The cell that is listed as the polar phase is strongly distorted, and lies 45% of the way to the tetragonal phase. The other energies count from it.", "In r²SCAN, the polar phase distorted past our own limits for counting it as that phase, or changed its variant. It ended 0.34 Å rms from the pure polar phase, with 3 atoms over 0.7 Å from its sites, and 48% of the way to the tetragonal phase."]}, "run_times": ["one phase's search with PET-MAD, and its r²SCAN+rVV10 relaxations in our DFT code, 20 runs (96 atoms): 214 to 1,535 s each on 8 vCPUs (AMD EPYC, Intel Xeon).", "tighter r²SCAN+rVV10 relaxations of the phases in our DFT code, 11 runs (96 atoms): 45 to 318 s each on 8 vCPUs (AMD EPYC, Intel Xeon).", "r²SCAN+rVV10 single points in our DFT code, with a search for lower electronic states and Bader charges (96 atoms): 883 s on 16 vCPUs (AMD EPYC).", "the phases, bands and saddle relaxed again in r²SCAN, in our DFT code, with steps from PET-MAD (96 atoms): 553 s on 8 vCPUs (Intel Xeon).", "tighter r²SCAN relaxations of the phases in our DFT code (96 atoms): 302 s on 8 vCPUs (Intel Xeon).", "r²SCAN single points in our DFT code, with a search for lower electronic states (96 atoms): 114 s on 16 vCPUs (AMD EPYC).", "the phases, bands and saddle relaxed again in PBEsol, in our DFT code, with steps from PET-MAD (96 atoms): 3,844 s on 8 vCPUs (Intel Xeon).", "tighter PBEsol relaxations of the phases in our DFT code (96 atoms): 482 s on 8 vCPUs (Intel Xeon).", "PBEsol single points in our DFT code, with a search for lower electronic states (96 atoms): 257 s on 8 vCPUs (Intel Xeon).", "the phases, bands and saddle relaxed again in LDA, in our DFT code, with steps from PET-MAD (96 atoms): 3,639 s on 8 vCPUs (Intel Xeon).", "tighter LDA relaxations of the phases in our DFT code (96 atoms): 137 s on 8 vCPUs (AMD EPYC).", "LDA single points in our DFT code, with a search for lower electronic states (96 atoms): 337 s on 8 vCPUs (Intel Xeon).", "HSE06 single points in our DFT code, with a search for lower electronic states (96 atoms): 1,380 s on 16 vCPUs (AMD EPYC).", "r²SCAN+rVV10 single points in our DFT code, with a search for lower electronic states (96 atoms): 88 s on 16 vCPUs (AMD EPYC 9R45)."]}